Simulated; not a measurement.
{"formula": "Sc8P4Se3", "space_group": "C2/m", "property": "Bader charges", "method": {"name": "r²SCAN, with Bader's analysis of the density", "program": "our DFT code", "known_error": "In our tests on over 100 crystals, our DFT code's and VASP's mean charges of an element differed by 0.01 e in the median, and by about 0.3 e at most, in perchlorates, where our DFT code's match a calculation with all the electrons."}, "notes": ["Sites are numbered by element in the order of the structure's list, and are given only where an element's atoms differ by 0.05 e or more.", "A Bader charge is not an oxidation state: in a salt it's usually smaller, and in an alloy it also counts how the atoms share the space.", "Our own script averages the atoms' charges, and gives any maximum of the density on a bond between two like atoms of a non-metal or metalloid to those atoms.", "Electrons between the atoms, as in an electride, count as an atom's unless the density has a maximum there."], "values": {"mean_charges_e": {"Sc": 1.54, "P": -1.94, "Se": -1.53}, "charges_of_unlike_sites_e": {"Sc1": 1.5, "Sc2": 1.68, "Sc3": 1.46, "Sc4": 1.54, "P1": -1.89, "P2": -2.0, "P3": -1.93, "Se1": -1.5, "Se2": -1.55}, "mean_basin_volumes_Å3": {"Sc": 13.0, "P": 28.6, "Se": 28.9}}, "structure": {"cell": {"a": 10.673, "b": 10.691, "c": 7.542, "beta": 134.84}, "sites": [["Sc", "4g", 0, 0.2424, 0], ["Sc", "4h", 0, 0.2413, 0.5], ["Sc", "4i", 0.2336, 0, 0.4815], ["Sc", "4i", 0.2399, 0, 0.9887], ["P", "2a", 0, 0, 0], ["P", "2c", 0, 0, 0.5], ["P", "4e", 0.25, 0.25, 0], ["Se", "2d", 0, 0.5, 0.5], ["Se", "4f", 0.25, 0.25, 0.5]], "relaxed_in": "r²SCAN", "starting_structure": "a calculated one from the Alexandria database"}, "ground_state": {"method": "r²SCAN", "program": "our DFT code", "energy_above_hull_meV_per_atom": 62, "magnetic_order": "none"}, "run_times": {"this_property": ["Our DFT code, r²SCAN single point with Bader charges (15 atoms, 300 k-points): 32 s on 16 vCPUs (Intel Xeon)."]}}